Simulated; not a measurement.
{"formula": "Ba2AgZnSn2", "space_group": "P-6m2", "property": "optical response and colour of a metal", "method": {"name": "r²SCAN", "program": "dft", "known_error": "In our tests on 21 metals, its reflectance near 633 nm missed the measured one by 4 percentage points in the median, but by 19 to 28 in copper, TiN and AuAl₂, and in an earlier test by 38 in VN."}, "notes": ["The spectrum is that of independent particles, without local fields or spin–orbit coupling. The free electrons' damping isn't calculated, but taken as 0.1 eV. The transitions between bands are smeared by 0.1 eV, and their lifetimes, which would smooth peaks and dips, are left out.", "A reflectance is a flat surface's at normal incidence, and the colour is that of its mirror reflection in daylight. They and ε are means over polarisations. The film is free-standing and has that mean ε, and the sunlight is AM1.5G. The sphere is far smaller than the wavelength, and a value for a range is a mean over photon energy. The dip is the lowest clear local minimum from 390 to 750 nm, and its place is only rough.", "The lowest plasmon is taken as the first energy at which ε₁ rises through zero with an ε₂ under 2, or under 5 if that zero is sharp. The strongest peak of energy loss can lie far higher. Over 8 eV ε₁ often grazes zero, so the plasmon can be many eV wide, and another zero could have counted. Its energy hasn't been tested against measurement."], "values": {"unscreened_plasma_energy_of_free_electrons_eV": 2.92, "least_unscreened_plasma_energy_over_polarisations_eV": 0.37, "polarisation_of_plasmon_and_onset": "across c", "lowest_plasmon_eV": 9.94, "interband_onset_eV": null, "reflectance_percent": {"450 nm": 27, "550 nm": 49, "633 nm": 51, "650 nm": 50}, "permittivity_at_633_nm": {"ε1": -2.7, "ε2": 15}, "dip_in_reflectance": {"wavelength_nm": 450, "reflectance_percent": 27}, "interband_ε2": {"0.5 eV": 10, "0.75 eV": 16, "1 eV": 25, "1.25 eV": 23, "1.5 eV": 14, "2 eV": 14, "3 eV": 9.5, "5 eV": 6.7}, "plasmonic_quality_−ε1/ε2_at_633_nm": 0.17, "colour_CIELAB": {"L*": 74, "a*": -2, "b*": 21, "C*": 22}, "sunlight_absorbed_by_an_opaque_piece_percent": 53, "daylight_through_a_10_nm_film_percent": 44, "width_of_hyperbolic_range_eV": 0.17, "absorption_of_a_small_sphere_in_water_um2_per_um3": {"400 to 700 nm": 21, "700 to 1350 nm": 6.6}, "mean_interband_ε2_from_800_to_2500_nm": 19}, "structure": {"cell": {"a": 4.727, "c": 10.074}, "sites": [["Ba", "2g", 0, 0, 0.2466], ["Ag", "1c", "1/3", "2/3", 0], ["Zn", "1f", "2/3", "1/3", 0.5], ["Sn", "1d", "1/3", "2/3", 0.5], ["Sn", "1e", "2/3", "1/3", 0]], "relaxed_in": "r²SCAN", "starting_structure": "a calculated one from the Open Quantum Materials Database"}, "ground_state": {"method": "r²SCAN", "program": "dft", "energy_above_hull_meV_per_atom": 24, "magnetic_order": "none"}, "notes_on_the_results": {"notes": ["The free electrons' plasma energy is 2.92 eV (3.6 across c and 0.4 along c). The plasmon is given for light polarised across c, where the crystal conducts best. That polarisation's ε₁ first rises through zero at 0.64 eV, but with an ε₂ of 21 that is too damped to count as a plasmon. The lowest zero that is sharp, or has little loss, is the plasmon at 9.94 eV.", "Up to 8 eV, the mean ε₂ of the transitions between bands has local peaks of 25 at 1.0 eV, 17 at 1.9 eV and 9.8 at 3.1 eV. For light polarised across c, the ε₂ of the transitions between bands is already over 1 at 0.3 eV, the lowest energy that is looked at, so no onset is given. A clear window, in which it stays under 1 just above the plasmon, is looked for only where the plasmon lies under 5 eV.", "At 633 nm, by axis, ε is −5.4 + 18i across c and 2.8 + 8.7i along c. Depending on the polarisation, it reflects 59% across c and 35% along c, a contrast of 24 points.", "Between 0.5 and 5 eV, a small sphere of it in water absorbs with its most prominent peak at 2.44 eV, where its cross-section for each volume is 34 μm² per μm³ and ε is −2.4 + 5.8i for the polarisation that absorbs most. By 5 eV that cross-section has risen further, to 75. The sphere's plasmon needs ε₁ near −3.5 and a small ε₂.", "From 0.3 eV, the lowest energy that is looked at, to 0.47 eV the crystal is hyperbolic: ε₁ is negative for one polarisation and positive for another, and in both larger in size than ε₂. The loss matters least at 0.30 eV, where ε is −94 + 57i across c and 15 + 2.6i along c. Its upper end is set by the negative ε₁, and just beyond it ε is −25 + 25i across c."]}, "run_times": {"this_property": ["r²SCAN single point with independent-particle optics (6 atoms, 405 k-points, 103 bands, k·p interpolation between the k-points): 86 s on 4 vCPUs (AMD EPYC)."]}}